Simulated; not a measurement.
{"formula": "Mg2ZrIr3", "space_group": "Cmmm", "property": "relaxed structure and formation energy", "method": {"name": "r²SCAN", "program": "our DFT code", "known_error": "On alloys and other crystals with few anions or none in our tests, it missed measured formation enthalpies by 0.05 eV per atom and volumes by 1.5% on average. Its competing phases and elements may have used any of our builds. Put on one zero, their energies agreed within 0.13 meV per atom in nine of ten, but about one magnetic run in fifty ended in another state."}, "notes": ["A learned potential took the relaxation's first steps, and DFT finished it. No distortion of lower symmetry was looked for, except any that an order of spins or orbitals brings, so the crystal may be unstable against one.", "The values with spin–orbit coupling rest on a further run, with no atom moved. All the others leave it out. In our tests on six compounds, our DFT code and VASP differed by 0.01 eV per atom on average in the coupling's effect on the formation energy.", "The hull is built from a list of measured and predicted phases of these elements, in the same method. Most of those were relaxed by a learned potential and then loosely by DFT, which in a few left the potential's cell as it was.", "In our tests the cohesive energies of 22 transition metals missed by 0.4 eV per atom on average, and a compound carries its elements' errors in proportion.", "The states at the Fermi level are averaged over about 0.1 eV.", "A label such as Mg1 counts that element's sites, in the structure's order.", "The formation energy is relative to hcp Mg, ω-Zr (lower in r²SCAN than its usual form) and fcc Ir.", "Our list of phases has no other structure of this formula, so none was compared."], "structure": {"cell": {"a": 4.49, "b": 13.444, "c": 6.261}, "sites": [["Mg", "2a", 0, 0, 0], ["Mg", "2d", 0, 0, 0.5], ["Mg", "4i", 0, 0.3321, 0], ["Zr", "4j", 0, 0.3383, 0.5], ["Ir", "4l", 0, 0.5, 0.2414], ["Ir", "8n", 0, 0.1669, 0.246]], "relaxed_in": "r²SCAN", "before_relaxation": {"source": "a calculated one from the Alexandria database", "space_group": "Cmmm", "cell": {"a": 4.533, "b": 13.573, "c": 6.294}, "sites": [["Mg", "2a", 0, 0, 0], ["Mg", "2d", 0, 0, 0.5], ["Mg", "4i", 0, 0.3323, 0], ["Zr", "4j", 0, 0.3383, 0.5], ["Ir", "4l", 0, 0.5, 0.2412], ["Ir", "8n", 0, 0.167, 0.246]]}}, "values": {"formation_energy_eV_per_atom": -0.695, "energy_above_hull_meV_per_atom": 0, "cohesive_energy_eV_per_atom": 5.78, "band_gap_eV": 0.0, "states_at_fermi_level_per_eV_per_atom": 0.25, "unenhanced_sommerfeld_coefficient_mJ_per_K2_per_mol_of_atoms": 0.6, "density_g_per_cm3": 12.59, "volume_Å3_per_atom": 15.75, "magnetic_order": "none", "formation_energy_with_spin_orbit_eV_per_atom": -0.673, "band_gap_with_spin_orbit_eV": 0.0, "states_at_fermi_level_with_spin_orbit_per_eV_per_atom": 0.25, "dimensions_of_bonding": 3, "is_polar": false, "nearest_neighbours_Å": {"Mg–Ir": 2.7, "Zr–Ir": 2.71}, "neighbours": {"Mg1": "8 Ir (4 at 2.71 and 4 at 2.72 Å) and 6 Mg (2 at 3.13 and 4 at 3.18 Å)", "Mg2": "8 Ir (4 at 2.75 and 4 at 2.77 Å), 4 Zr at 3.12 Å and 2 Mg at 3.13 Å", "Mg3": "8 Ir (2 at 2.70 and 6 at 2.72 Å), 2 Zr at 3.13 Å and 4 Mg (2 at 3.15 and 2 at 3.18 Å)", "Zr": "8 Ir (2 at 2.71, 4 at 2.75 and 2 at 2.80 Å), 4 Mg (2 at 3.12 and 2 at 3.13 Å) and 2 Zr at 3.27 Å", "Ir1": "6 Mg (2 at 2.71, 2 at 2.72 and 2 at 2.77 Å), 2 Zr at 2.71 Å and 6 Ir (1 at 3.02, 4 at 3.17 and 1 at 3.24 Å)", "Ir2": "5 Mg (1 at 2.70, 3 at 2.72 and 1 at 2.75 Å), 3 Zr (2 at 2.75 and 1 at 2.80 Å) and 6 Ir (1 at 3.08, 4 at 3.17 and 1 at 3.18 Å)"}, "lowest_mixture_of_other_formulas": [{"formula": "MgZrIr2", "space_group": "Fm-3m", "share_of_atoms": 0.667, "formation_energy_eV_per_atom": -0.839, "structure_is_from": "the Materials Project"}, {"formula": "MgIr", "space_group": "Cmce", "share_of_atoms": 0.333, "formation_energy_eV_per_atom": -0.401, "structure_is_from": "the Materials Project"}], "energy_above_that_mixture_meV_per_atom": -2}, "notes_on_the_results": {"notes": ["The relaxed crystal is itself among the listed phases, one from Alexandria.", "No lower state came from starting with parallel spins.", "Its electrons could fill whole bands, but these overlap the next by at least 1.88 eV."]}, "run_times": {"relaxation_and_ground_state": ["The learned potential PET-MAD, first guess at the structure, which DFT may not use (12 atoms): 9 s on 4 vCPUs (AMD EPYC).", "Our DFT code, r²SCAN single point, 5 runs (12 atoms): from 7 s (162 k-points, light settings) to 30 s (162 k-points, spin-polarised, light settings) on 4 vCPUs, summing to 80 s.", "Our DFT code, r²SCAN relaxation, 2 runs (12 atoms): 23 s (192 k-points, 5 steps) and 1.7 min (480 k-points, 4 steps) on 4 vCPUs.", "Our DFT code, r²SCAN single point with band energies (12 atoms, 240 k-points, bands at 214 k-points): 25 s on 4 vCPUs (Intel Xeon 6975P-C).", "Our DFT code, r²SCAN single point with density of states (12 atoms, 135 k-points, 1,080-point k-mesh for the density of states): 16 s on 4 vCPUs (AMD EPYC 9R45).", "Our DFT code, r²SCAN+SOC single point with density of states (12 atoms, 135 k-points, 1,080-point k-mesh for the density of states): 4 s on one H100 GPU.", "Together these used 17 vCPU-minutes and 4 s of an H100."]}}